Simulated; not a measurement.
{"formula": "ZrCoPtIn", "space_group": "F-43m", "property": "relaxed structure and formation energy", "method": {"name": "r²SCAN", "program": "dft", "known_error": "On magnetic metals in our tests, it missed measured formation enthalpies by 0.08 eV per atom and volumes by 2% on average. Its competing phases and elements may have used any of our builds. Put on one zero, their energies agreed within 0.13 meV per atom in nine of ten, but about one magnetic run in fifty ended in another state."}, "notes": ["A learned potential took the relaxation's first steps, and DFT finished it. No distortion of lower symmetry was looked for, except any that an order of spins or orbitals brings, so the crystal may be unstable against one.", "The values with spin–orbit coupling rest on a further run, with no atom moved and the spins started along c. All the others leave it out.", "The hull is built from a list of measured and predicted phases of these elements, in the same method. Most of those were relaxed by a learned potential and then loosely by DFT, which in a few left the potential's cell as it was.", "In our tests the cohesive energies of 22 transition metals missed by 0.4 eV per atom on average, and a compound carries its elements' errors in proportion.", "The states at the Fermi level are averaged over about 0.1 eV.", "Our list of phases has no other structure of this formula, so none was compared.", "r²SCAN puts the magnetic metals Cr, Fe and Co too low in energy beside many of their compounds, so one that has been made can seem unstable, most of all where that element is among its competing phases. In our tests, the formation energies of CoSb, Co₂P, Zr₂Co, HfCo₂, FeGe, FeSi and Cr₃Si lay about 0.1 to 0.2 eV per atom above measured ones, but those of Pt's alloys with Cr or Fe (CrPt₃, FePt, FePt₃ and Fe₃Pt) lay about as far below.", "r²SCAN can give a metal moments that are too large, or that the real one lacks, and can choose the wrong order."], "caution": "Some of these results are doubtful; see the notes after them.", "structure": {"cell": {"a": 6.487}, "sites": [["Zr", "4a", 0, 0, 0], ["Co", "4c", 0.25, 0.25, 0.25], ["Pt", "4d", 0.75, 0.75, 0.75], ["In", "4b", 0.5, 0.5, 0.5]], "relaxed_in": "r²SCAN", "before_relaxation": {"source": "a calculated one from the Open Quantum Materials Database", "space_group": "F-43m", "cell": {"a": 6.507}, "sites": [["Zr", "4a", 0, 0, 0], ["Co", "4c", 0.25, 0.25, 0.25], ["Pt", "4d", 0.75, 0.75, 0.75], ["In", "4b", 0.5, 0.5, 0.5]]}}, "values": {"formation_energy_eV_per_atom": -0.662, "energy_above_hull_meV_per_atom": 37, "cohesive_energy_eV_per_atom": 5.29, "band_gap_eV": 0.0, "states_at_fermi_level_per_eV_per_atom": 0.27, "unenhanced_sommerfeld_coefficient_mJ_per_K2_per_mol_of_atoms": 0.63, "density_g_per_cm3": 11.2, "volume_Å3_per_atom": 17.06, "magnetic_order": "antiferromagnetic", "kind_of_order_is_decided_in_this_method": false, "net_moment_μB_per_formula_unit": 0.0, "formation_energy_with_spin_orbit_eV_per_atom": -0.655, "band_gap_with_spin_orbit_eV": 0.0, "states_at_fermi_level_with_spin_orbit_per_eV_per_atom": 0.26, "dimensions_of_bonding": 3, "is_polar": false, "nearest_neighbours_Å": {"Co–In": 2.81, "Zr–Co": 2.81, "Zr–Pt": 2.81}, "neighbours": {"Zr": "4 Co at 2.81 Å, 4 Pt at 2.81 Å and 6 In at 3.24 Å", "Co": "4 In at 2.81 Å, 4 Zr at 2.81 Å and 6 Pt at 3.24 Å", "Pt": "4 Zr at 2.81 Å, 4 In at 2.81 Å and 6 Co at 3.24 Å", "In": "4 Co at 2.81 Å, 4 Pt at 2.81 Å and 6 Zr at 3.24 Å"}, "lowest_mixture_of_other_formulas": [{"formula": "ZrPtIn", "space_group": "P-62c", "share_of_atoms": 0.75, "formation_energy_eV_per_atom": -0.932, "structure_is_by_analogy": true}, {"formula": "Co", "share_of_atoms": 0.25}], "energy_above_that_mixture_meV_per_atom": 37}, "notes_on_the_results": {"notes": ["The formation energy is relative to ω-Zr (lower in r²SCAN than its usual form), ferromagnetic fcc Co (lower in r²SCAN than its usual form), fcc Pt and tetragonal In.", "The magnetic order is undecided, since the lowest states are too close to rank with confidence.", "Its electrons could fill whole bands, but these overlap the next by at least 0.90 eV."]}, "run_times": {"relaxation_and_ground_state": ["The learned potential PET-OMat, first guess at the structure, which DFT may not use (4 atoms): 11 s on 4 vCPUs (AMD EPYC).", "r²SCAN single point, 6 runs: from 8 s (4 atoms, 9×9×9 k-mesh, light settings) to 45 s (8 atoms, 432 k-points, spin-polarised, light settings) on 4 vCPUs (Intel Xeon), summing to 2.1 min.", "r²SCAN single point, 3 runs (spin-polarised): from 10 s (16 atoms, 216 k-points, light settings) to 68 s (16 atoms, 864 k-points) on 16 vCPUs, summing to 2.1 min.", "r²SCAN relaxation (4 atoms, 8×8×8 k-mesh, spin-polarised, 4 steps): 18 s on 4 vCPUs (Intel Xeon).", "r²SCAN relaxation, 3 runs (spin-polarised): from 9 s (4 atoms, 15×15×15 k-mesh, 4 steps) to 23 s (4 atoms, 3,456 k-points, 4 steps) on 16 vCPUs, summing to 49 s.", "r²SCAN single point with band energies (8 atoms, 1,728 k-points, bands at 157 k-points, spin-polarised): 52 s on 16 vCPUs (Intel Xeon).", "r²SCAN single point with density of states (8 atoms, 245 k-points, 1,960-point k-mesh for the density of states, spin-polarised): 9 s on 16 vCPUs (AMD EPYC).", "r²SCAN+SOC single point with density of states (8 atoms, 245 k-points, 1,960-point k-mesh for the density of states): 1.9 min on 16 vCPUs (Intel Xeon).", "Together these used 1.7 vCPU-hours."]}}